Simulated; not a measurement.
{"formula": "LaSc2Mg3", "space_group": "P4/mmm", "property": "magnetic ground state among collinear orders", "method": {"name": "r²SCAN", "program": "dft", "known_error": "On metals with no moment on V to Ni or in an f shell in our tests, it told rightly whether a magnet has a net moment or is an antiferromagnet in 4 of 7, gave moments to 7 of 18 that have no magnetic order, and made weak magnets' moments several times too large. Its competing phases and elements may have used any of our builds. Put on one zero, their energies agreed within 0.13 meV per atom in nine of ten, but about one magnetic run in fifty ended in another state."}, "notes": ["The moments are spins alone, and a site's is that within a sphere whose radius is about 0.4 of its atom's shortest bond."], "caution": "Some of these results are doubtful; see the notes after them.", "structure": {"cell": {"a": 3.556, "c": 12.256}, "sites": [["La", "1a", 0, 0, 0], ["Sc", "2g", 0, 0, 0.3532], ["Mg", "1d", 0.5, 0.5, 0.5], ["Mg", "2h", 0.5, 0.5, 0.198]], "relaxed_in": "r²SCAN", "starting_structure": "a calculated one from the Alexandria database"}, "values": {"magnetic_order": "antiferromagnetic", "kind_of_order_is_decided_in_this_method": true, "net_moment_μB_per_formula_unit": 0.0, "site_moments_μB": {"La": [0.1, -0.1], "Sc": [0.22, -0.22]}, "list_of_orders": [{"order": "the ground state's order (spins opposed in none of the Sc–Sc pairs at 3.56 Å, all at 3.60 Å and none at 8.66 Å)", "energy_meV_per_magnetic_atom": -7.0}, {"order": "spins opposed in none of the Sc–Sc pairs at 3.56 Å, all at 3.60 Å and all at 8.66 Å", "energy_meV_per_magnetic_atom": -5.5}, {"order": "parallel spins (0.1 μB on Sc)", "energy_meV_per_magnetic_atom": 0}, {"order": "no moments", "energy_meV_per_magnetic_atom": 4.2}]}, "ground_state": {"method": "r²SCAN", "program": "dft", "energy_above_hull_meV_per_atom": 49}, "notes_on_the_results": {"notes": ["By their coarse meshes of k-points, the list's energies can be several meV off.", "Spins are parallel out to 3.56 Å, and opposed in all of the Sc–Sc pairs at 3.60 Å and in none at 5.03 Å. The spins form (001) layers 3.6 to 8.7 Å apart, two up and two down. DFT often gives a metal weak moments that the real one lacks, so this one's may not be real.", "This is the lowest state found from eight collinear starts. The list's distances and energies, per Sc, are from rougher runs with fewer k-points, on the structure relaxed from parallel spins. With the full k-points, and relaxed only where that promised a gain, this state lies 7.0 meV per Sc below parallel spins. Relaxing this order promised next to no gain, so its structure is the one to which the parallel start relaxed."]}}